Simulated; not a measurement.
{"formula": "MnIrZnGa", "space_group": "F-43m", "property": "orbital make-up of the electronic states", "method": {"name": "r²SCAN, with Löwdin's projections of the states", "program": "our DFT code", "known_error": "In our tests on 61 crystals, our DFT code and VASP agreed within 0.05 eV on a centre and 1 point on a share nine times in ten, but another choice of orbitals often changes a share by 10 to 60% of itself, and typically moves a centre by 0.1 eV, or by 0.3 for an early metal's d and 0.7 for a metal's p."}, "notes": ["Our DFT code projects the states on free atoms' orbitals, made orthogonal by Löwdin's method, and our own script averages over energy, so counts and shares are approximate.", "A shell's centre is the mean energy of the middle 80% of its filled states, over all its element's atoms, and its marks are the means around their 10% and 90% points. Its count includes its share of the bonds, so a formally empty shell has one too.", "In our tests against measurement (in arXiv:1505.05245 and arXiv:2007.11150), r²SCAN put the d states of Zn and Cd 1.6 to 3.2 eV too high.", "Energies are from the Fermi level, and states are counted down to −12 eV, or −17 for Zn 3d, Ga 4s and Ga 4p. A shell may have gaps between its marks, so its centre is a mean and needn't be a level. Weight in a distant band can pull a mark far out, and the centre too.", "Densities of states are of both spins, and are converged to about 5%, except beside narrow peaks and in dips. Those at the Fermi level are averaged over about 0.1 eV, so beside a steep edge they take in its tail.", "The rest of the states lies in shells that aren't named, such as most elements' outer s, or in no orbital, as between the atoms. Most metals' empty p shells aren't projected on, so their neighbours' counts and shares take in part of that weight.", "These states are calculated without spin–orbit coupling, which would split Ir 5d.", "The remaining notes are on the crystal's structure and ground state.", "r²SCAN can give a metal moments that are too large, or that the real one lacks, and can choose the wrong order."], "structure": {"cell": {"a": 6.052}, "sites": [["Mn", "4a", 0, 0, 0], ["Ir", "4b", 0.5, 0.5, 0.5], ["Zn", "4c", 0.25, 0.25, 0.25], ["Ga", "4d", 0.75, 0.75, 0.75]], "relaxed_in": "r²SCAN", "starting_structure": "a calculated one from the Open Quantum Materials Database"}, "values": {"filled_shells": {"Mn 3d": {"electrons_per_atom": 5.7, "centre_eV": -3.37, "lower_mark_eV": -5.3, "upper_mark_eV": -1.3}, "Ir 5d": {"electrons_per_atom": 8.3, "centre_eV": -3.04, "lower_mark_eV": -5.7, "upper_mark_eV": -1.3}, "Zn 3d": {"electrons_per_atom": 9.9, "centre_eV": -7.78, "lower_mark_eV": -8.0, "upper_mark_eV": -7.0}, "Ga 4s": {"electrons_per_atom": 1.3, "centre_eV": -7.96, "lower_mark_eV": -10.1, "upper_mark_eV": -3.7}, "Ga 4p": {"electrons_per_atom": 2.8, "centre_eV": -4.36, "lower_mark_eV": -7.9, "upper_mark_eV": -1.1}}, "states_at_the_fermi_level_per_eV_per_atom": 0.3, "mean_states_per_eV_per_atom_in_ranges_from_the_fermi_level": {"−1.5 to 0 eV": 0.43, "−0.3 to 0 eV": 0.32, "0 to 0.3 eV": 0.3, "0 to 1.5 eV": 0.65}, "shares_at_the_fermi_level_percent": {"Ir 5d": 34, "Mn 3d": 27, "Ga 4p": 19, "Ga 4s": 3, "Zn 3d": 1, "the rest": 17}, "states_at_the_fermi_level_per_eV_per_atom_of_its_element": {"Mn 3d": 0.33, "Ir 5d": 0.41, "Zn 3d": 0.009, "Ga 4s": 0.037, "Ga 4p": 0.23}}, "ground_state": {"method": "r²SCAN", "program": "our DFT code", "energy_above_hull_meV_per_atom": 24, "magnetic_order": "ferromagnetic"}, "notes_on_the_results": {"notes": ["Within 1.5 eV of the Fermi level the density of states, per eV and atom and averaged over about 0.1 eV, is highest (1.83) at +1.15 eV. It stays above half of that from +0.98 to +1.33 eV. Within 1.5 eV of the Fermi level it is lowest (0.27) at +0.40 eV."]}, "run_times": {"this_property": ["Our DFT code, r²SCAN single point with density of states (4 atoms, 10×10×10 k-mesh, 19×19×19 k-mesh for the density of states, spin-polarised): 84 s on 4 vCPUs (Intel Xeon)."]}}